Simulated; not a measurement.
{"formula": "RhTe", "space_group": "P6_3/mmc", "property": "optical response and colour of a metal", "method": {"name": "r²SCAN", "program": "dft", "known_error": "In our tests on 21 metals, its reflectance near 633 nm missed the measured one by 4 percentage points in the median, but by 19 to 28 in copper, TiN and AuAl₂, and in an earlier test by 38 in VN."}, "notes": ["The spectrum is that of independent particles, without local fields or spin–orbit coupling. The free electrons' damping isn't calculated, but taken as 0.1 eV. The transitions between bands are smeared by 0.1 eV, and their lifetimes, which would smooth peaks and dips, are left out.", "A reflectance is a flat surface's at normal incidence, and the colour is that of its mirror reflection in daylight. They and ε are means over polarisations. The film is free-standing and has that mean ε, and the sunlight is AM1.5G. The sphere is far smaller than the wavelength, and a value for a range is a mean over photon energy.", "The lowest plasmon is taken as the first energy at which ε₁ rises through zero with an ε₂ under 2, or under 5 if that zero is sharp. The strongest peak of energy loss can lie far higher.", "The remaining notes are on the crystal's structure and ground state.", "A real form can lie above another if it is made at high pressure or temperature. DFT can also misrank two forms, as r²SCAN puts rutile above anatase, and hcp Co above bcc."], "values": {"unscreened_plasma_energy_of_free_electrons_eV": 5.71, "least_unscreened_plasma_energy_over_polarisations_eV": 5.19, "polarisation_of_plasmon_and_onset": "along c", "lowest_plasmon_eV": 6.98, "interband_onset_eV": null, "reflectance_percent": {"450 nm": 46, "550 nm": 60, "633 nm": 62, "650 nm": 62}, "permittivity_at_633_nm": {"ε1": -6.8, "ε2": 14}, "interband_ε2": {"0.5 eV": 52, "0.75 eV": 31, "1 eV": 32, "1.25 eV": 27, "1.5 eV": 17, "2 eV": 14, "3 eV": 7.1, "5 eV": 9.4}, "plasmonic_quality_−ε1/ε2_at_633_nm": 0.47, "colour_CIELAB": {"L*": 82, "a*": -3, "b*": 14, "C*": 14}, "sunlight_absorbed_by_an_opaque_piece_percent": 35, "daylight_through_a_10_nm_film_percent": 35, "width_of_hyperbolic_range_eV": 0.0, "absorption_of_a_small_sphere_in_water_um2_per_um3": {"400 to 700 nm": 28, "700 to 1350 nm": 4.8}, "mean_interband_ε2_from_800_to_2500_nm": 30}, "structure": {"cell": {"a": 4.021, "c": 5.708}, "sites": [["Rh", "2a", 0, 0, 0], ["Te", "2c", "1/3", "2/3", 0.25]], "relaxed_in": "r²SCAN", "starting_structure": "a measured one from the Crystallography Open Database"}, "ground_state": {"method": "r²SCAN", "program": "dft", "energy_above_hull_meV_per_atom": 54, "magnetic_order": "none"}, "notes_on_the_results": {"notes": ["The free electrons' plasma energy is 5.71 eV (5.2 across c and 6.6 along c). The plasmon is given for light polarised along c, where the crystal conducts best. That polarisation's ε₁ first rises through zero at 3.02 eV, but with an ε₂ of 3.7 that is too damped to count as a plasmon. With such a loss a zero counts only if its width is under a fifth of its energy, and this one's width is 1.28 eV. The lowest zero that is sharp, or has little loss, is the plasmon at 6.98 eV. By axis, the lowest plasmons are: none under 8 eV (a zero at 2.93 eV is too damped) across c and 6.98 eV (a zero at 3.02 eV is too damped) along c.", "Up to 8 eV, the mean ε₂ of the transitions between bands has local peaks of 14 at 4.3 eV and 7.9 at 6.2 eV. For light polarised along c, the ε₂ of the transitions between bands is already over 1 at 0.3 eV, the lowest energy that is looked at, so no onset is given. A clear window, in which it stays under 1 just above the plasmon, is looked for only where the plasmon lies under 5 eV.", "At 633 nm, by axis, ε is −4.1 + 17i across c and −12 + 9.5i along c. Depending on the polarisation, it reflects 56% across c and 73% along c, a contrast of 17 points.", "Between 0.5 and 5 eV, a small sphere of it in water absorbs with its most prominent peak at 2.72 eV, where its cross-section for each volume is 46 μm² per μm³ and ε is −2.7 + 3.4i for the polarisation that absorbs most. By 5 eV that cross-section has risen further, to 57. The sphere's plasmon needs ε₁ near −3.5 and a small ε₂.", "From 4.30 eV to 4.67 eV, ε₁ is negative for one polarisation and positive for another, and that is the widest of several such stretches. But to count as hyperbolic it has to be larger in size than ε₂ in both, and no such range is 0.05 eV wide. Within that stretch it comes nearest at 4.48 eV, where ε is −2.7 + 11i across c and 3.8 + 11i along c.", "The remaining notes are on the crystal's structure and ground state.", "The crystal lies 54 meV per atom above another structure of this formula, one built by analogy with a form of Rh₂SnTe, in space group P2_1/c."]}, "run_times": {"this_property": ["r²SCAN single point with independent-particle optics (4 atoms, 968 k-points, 34 empty bands): 6.6 min on 4 vCPUs (AMD EPYC)."]}}